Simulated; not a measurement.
{"formula": "Na2W4O13", "space_group": "C2/m", "property": "elastic stiffness", "method": {"name": "r²SCAN, from the stresses under small strains with the atoms relaxed, at 0 K", "program": "dft", "known_error": "In our tests of r²SCAN on semiconductors and insulators without moments, the bulk modulus was typically 6% from the measured one (167 crystals), and the shear modulus 4%, mostly too high (57)."}, "notes": ["The values leave out spin–orbit coupling.", "The remaining notes are on the crystal's structure and ground state.", "The gap in r²SCAN is typically 20 to 30% too narrow, by our tests."], "caution": "Some of these results are doubtful; see the notes after them.", "values": {"bulk_modulus_GPa": null, "shear_modulus_GPa": null, "young_modulus_GPa": null, "poisson_ratio": null, "elastically_stable": null, "elastic_constants_GPa": null, "density_g_per_cm3": 6.29}, "structure": {"cell": {"a": 16.527, "b": 3.776, "c": 8.414, "beta": 96.15}, "sites": [["Na", "4i", 0.2877, 0, 0.8072], ["W", "4i", 0.0877, 0, 0.8704], ["W", "4i", 0.0984, 0, 0.4759], ["O", "2a", 0, 0, 0], ["O", "4i", -0.0011, 0, 0.6551], ["O", "4i", 0.1526, 0, 0.6937], ["O", "4i", 0.1722, 0, 0.0132], ["O", "4i", 0.1749, 0, 0.3499], ["O", "4i", 0.4057, 0, 0.5028], ["O", "4i", 0.4234, 0, 0.1442]], "relaxed_in": "r²SCAN", "starting_structure": "a calculated one from the Materials Project"}, "ground_state": {"method": "r²SCAN", "program": "dft", "energy_above_hull_meV_per_atom": 6, "magnetic_order": "none"}, "notes_on_the_results": {"notes": ["A strain of about 1% moves atoms by up to 0.17 Å, and that cell ends about 4 meV per atom below the relaxed crystal. So the crystal is unstable, or only a small barrier keeps it from a lower structure, and there are no reliable elastic constants. Atoms of the site W2, counting that element's sites in the structure's order, move furthest, one of them roughly along b, under the strain ε₂ = +1%, ε₄ = −1.5% (x along a and y in the plane of a and b).", "A linear fit to the stresses all the same gives, in GPa, C₁₁ = 66.6, C₁₂ = 32.4, C₁₃ = 36.2, C₂₂ = 190, C₂₃ = 70.2, C₃₃ = 141, C₄₄ = 39.7, C₅₅ = 10.3, C₆₆ = 14.9, C₁₅ = 3.8, C₂₅ = −7.2, C₃₅ = −6.0, C₄₆ = 1.7 (atoms relaxed under strains of about 1%, x along a and y in the plane of a and b). Hill's mean of those gives a bulk modulus of 66.2 GPa and a shear modulus of 24.8 GPa. These numbers may be far off, and don't count as results.", "That fit includes the lower structure's stress, so its numbers aren't this crystal's.", "The remaining notes are on the crystal's structure and ground state.", "The crystal lies 6 meV per atom above another structure of this formula, one from the Materials Project in space group P-1."]}, "run_times": {"this_property": ["r²SCAN relaxation in a fixed cell for the elastic constants, 8 runs (19 atoms, 80 k-points): from 17 s (7 steps) to 43 s (10 steps) on 16 vCPUs (AMD EPYC), summing to 3.9 min."]}}